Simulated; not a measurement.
{"series": "On FeCl₂(10-14), one Fe atom takes one I after another", "what_changes": "their number", "about": "These values are gathered from the members' own records, and the series may have further members that aren't given here. A pair of members is compared in the methods that have both. The methods disagree on it if two put it in opposite orders, each by more than any stated margin, and it's otherwise too close to tell if one is within that margin. Signs are counted likewise. A percentage is null where the mean size is within the margin. Agreement between methods doesn't show that they're right.", "quantities": [{"quantity": "the energy to take up the last ligand from its acid, in eV", "methods_and_checks": ["A model of a step in thermal atomic layer etching. Materials and reagents are varied systematically, so this pair needn't be a known or workable etch. Each value is the energy of its equation's right side less the left, so a large positive one is a very unfavourable step. What isn't in square brackets is a gas. Each gas is the one written molecule, though some would condense or form dimers, as those of Al and Ga do strongly. Plane-wave PAW DFT, with no zero-point terms. Learned potentials proposed the structures, r²SCAN+rVV10 converged them, and any other method is a single point on those. RPBE has no dispersion term, so can put a state that dispersion binds, as it does a large adsorbed molecule, far too high. This sort missed our check against the temperatures at which chlorosilanes and TiCl₄ begin to etch fluoride powders, which tests only an order. Over 17 cases, the energy of an atom's whole removal from one flat face in r²SCAN+rVV10 put 28 of 38 like pairs (74%) in the measured order, where the mark was 75% and chance gives 50%. Those cases rest on seven slabs, and no other ligand or sort of surface was tested. With two or more ligands on the atom, one search alone can miss a far lower form. "], "members": [{"member": "1", "note": "[surface] + HI → [Fe with 1 I] + HCl. HSE06-D3(BJ), RPBE and rev-vdW-DF2 are less sure here. Its own record lists a doubt.", "r²SCAN+rVV10": -0.06, "HSE06-D3(BJ)": -0.16, "rev-vdW-DF2": -0.15, "RPBE": 0.01}, {"member": "2", "note": "[Fe with 1 I] + HI → [Fe with 2 I] + HCl. HSE06-D3(BJ), RPBE and rev-vdW-DF2 are less sure here. Its own record lists a doubt.", "r²SCAN+rVV10": -0.05, "HSE06-D3(BJ)": -0.18, "rev-vdW-DF2": -0.2, "RPBE": -0.07}], "agreement": {"margin": 0.03, "all methods but RPBE": {"on_each_member's_sign": {"agree": 2, "disagree": 0}, "on_each_pair's_order": {"agree": 0, "disagree": 0, "too_close_to_tell": 1}}, "all methods": {"on_each_member's_sign": {"agree": 1, "disagree": 0, "too_close_to_tell": 1}, "on_each_pair's_order": {"agree": 0, "disagree": 0, "too_close_to_tell": 1}}, "HSE06-D3(BJ) against r²SCAN+rVV10": {"on_each_member's_sign": {"agree": 2, "disagree": 0}, "on_each_pair's_order": {"agree": 0, "disagree": 0, "too_close_to_tell": 1}, "mean_difference": -0.115, "mean_absolute_difference_as_percent_of_the_mean_size": 209.1, "mean_absolute_difference_in_changes_between_members_as_percent_of_their_mean_size": null}, "rev-vdW-DF2 against r²SCAN+rVV10": {"on_each_member's_sign": {"agree": 2, "disagree": 0}, "on_each_pair's_order": {"agree": 0, "disagree": 0, "too_close_to_tell": 1}, "mean_difference": -0.12, "mean_absolute_difference_as_percent_of_the_mean_size": 218.2, "mean_absolute_difference_in_changes_between_members_as_percent_of_their_mean_size": null}, "RPBE against r²SCAN+rVV10": {"on_each_member's_sign": {"agree": 1, "disagree": 0, "too_close_to_tell": 1}, "on_each_pair's_order": {"agree": 0, "disagree": 0, "too_close_to_tell": 1}, "mean_difference": 0.025, "mean_absolute_difference_as_percent_of_the_mean_size": 81.8, "mean_absolute_difference_in_changes_between_members_as_percent_of_their_mean_size": null}}}, {"quantity": "the energy for the atom to leave with its ligands, in eV", "methods_and_checks": ["A model of a step in thermal atomic layer etching. Materials and reagents are varied systematically, so this pair needn't be a known or workable etch. Each value is the energy of its equation's right side less the left, so a large positive one is a very unfavourable step. What isn't in square brackets is a gas. Each gas is the one written molecule, though some would condense or form dimers, as those of Al and Ga do strongly. Plane-wave PAW DFT, with no zero-point terms. Learned potentials proposed the structures, r²SCAN+rVV10 converged them, and any other method is a single point on those. RPBE has no dispersion term, so can put a state that dispersion binds, as it does a large adsorbed molecule, far too high. This sort missed our check against the temperatures at which chlorosilanes and TiCl₄ begin to etch fluoride powders, which tests only an order. Over 17 cases, the energy of an atom's whole removal from one flat face in r²SCAN+rVV10 put 28 of 38 like pairs (74%) in the measured order, where the mark was 75% and chance gives 50%. Those cases rest on seven slabs, and no other ligand or sort of surface was tested. With two or more ligands on the atom, one search alone can miss a far lower form. "], "members": [{"member": "1", "note": "[Fe with 1 I] → [vacancy] + FeClI. HSE06-D3(BJ), RPBE and rev-vdW-DF2 are less sure here. Its own record lists a doubt.", "r²SCAN+rVV10": 2.38, "HSE06-D3(BJ)": 3.56, "rev-vdW-DF2": 1.57, "RPBE": 0.08}, {"member": "2", "note": "[Fe with 2 I] → [vacancy] + FeI₂. HSE06-D3(BJ), RPBE and rev-vdW-DF2 are less sure here. Its own record lists a doubt.", "r²SCAN+rVV10": 2.33, "HSE06-D3(BJ)": 3.61, "rev-vdW-DF2": 1.67, "RPBE": 0.03}], "agreement": {"margin": 0.03, "all methods but RPBE": {"on_each_member's_sign": {"agree": 2, "disagree": 0}, "on_each_pair's_order": {"agree": 0, "disagree": 1}}, "all methods": {"on_each_member's_sign": {"agree": 1, "disagree": 0, "too_close_to_tell": 1}, "on_each_pair's_order": {"agree": 0, "disagree": 1}}, "HSE06-D3(BJ) against r²SCAN+rVV10": {"on_each_member's_sign": {"agree": 2, "disagree": 0}, "on_each_pair's_order": {"agree": 0, "disagree": 1}, "mean_difference": 1.23, "mean_absolute_difference_as_percent_of_the_mean_size": 52.2, "mean_absolute_difference_in_changes_between_members_as_percent_of_their_mean_size": 200.0}, "rev-vdW-DF2 against r²SCAN+rVV10": {"on_each_member's_sign": {"agree": 2, "disagree": 0}, "on_each_pair's_order": {"agree": 0, "disagree": 1}, "mean_difference": -0.735, "mean_absolute_difference_as_percent_of_the_mean_size": 31.2, "mean_absolute_difference_in_changes_between_members_as_percent_of_their_mean_size": 300.0}, "RPBE against r²SCAN+rVV10": {"on_each_member's_sign": {"agree": 1, "disagree": 0, "too_close_to_tell": 1}, "on_each_pair's_order": {"agree": 1, "disagree": 0}, "mean_difference": -2.3, "mean_absolute_difference_as_percent_of_the_mean_size": 97.7, "mean_absolute_difference_in_changes_between_members_as_percent_of_their_mean_size": 0.0}}}, {"quantity": "the energy of the whole removal from this site, in eV", "methods_and_checks": ["A model of a step in thermal atomic layer etching. Materials and reagents are varied systematically, so this pair needn't be a known or workable etch. Each value is the energy of its equation's right side less the left, so a large positive one is a very unfavourable step. What isn't in square brackets is a gas. Each gas is the one written molecule, though some would condense or form dimers, as those of Al and Ga do strongly. Plane-wave PAW DFT, with no zero-point terms. Learned potentials proposed the structures, r²SCAN+rVV10 converged them, and any other method is a single point on those. RPBE has no dispersion term, so can put a state that dispersion binds, as it does a large adsorbed molecule, far too high. This sort missed our check against the temperatures at which chlorosilanes and TiCl₄ begin to etch fluoride powders, which tests only an order. Over 17 cases, the energy of an atom's whole removal from one flat face in r²SCAN+rVV10 put 28 of 38 like pairs (74%) in the measured order, where the mark was 75% and chance gives 50%. Those cases rest on seven slabs, and no other ligand or sort of surface was tested. With two or more ligands on the atom, one search alone can miss a far lower form. "], "members": [{"member": "1", "note": "[surface] + HI → [vacancy] + FeClI + HCl. HSE06-D3(BJ), RPBE and rev-vdW-DF2 are less sure here. Its own record lists a doubt.", "r²SCAN+rVV10": 2.32, "HSE06-D3(BJ)": 3.39, "rev-vdW-DF2": 1.42, "RPBE": 0.08}, {"member": "2", "note": "[surface] + 2 HI → [vacancy] + FeI₂ + 2 HCl. HSE06-D3(BJ), RPBE and rev-vdW-DF2 are less sure here. Its own record lists a doubt.", "r²SCAN+rVV10": 2.21, "HSE06-D3(BJ)": 3.26, "rev-vdW-DF2": 1.33, "RPBE": -0.03}], "agreement": {"margin": 0.03, "all methods but RPBE": {"on_each_member's_sign": {"agree": 2, "disagree": 0}, "on_each_pair's_order": {"agree": 1, "disagree": 0}}, "all methods": {"on_each_member's_sign": {"agree": 1, "disagree": 0, "too_close_to_tell": 1}, "on_each_pair's_order": {"agree": 1, "disagree": 0}}, "HSE06-D3(BJ) against r²SCAN+rVV10": {"on_each_member's_sign": {"agree": 2, "disagree": 0}, "on_each_pair's_order": {"agree": 1, "disagree": 0}, "mean_difference": 1.06, "mean_absolute_difference_as_percent_of_the_mean_size": 46.8, "mean_absolute_difference_in_changes_between_members_as_percent_of_their_mean_size": 18.2}, "rev-vdW-DF2 against r²SCAN+rVV10": {"on_each_member's_sign": {"agree": 2, "disagree": 0}, "on_each_pair's_order": {"agree": 1, "disagree": 0}, "mean_difference": -0.89, "mean_absolute_difference_as_percent_of_the_mean_size": 39.3, "mean_absolute_difference_in_changes_between_members_as_percent_of_their_mean_size": 18.2}, "RPBE against r²SCAN+rVV10": {"on_each_member's_sign": {"agree": 1, "disagree": 0, "too_close_to_tell": 1}, "on_each_pair's_order": {"agree": 1, "disagree": 0}, "mean_difference": -2.24, "mean_absolute_difference_as_percent_of_the_mean_size": 98.9, "mean_absolute_difference_in_changes_between_members_as_percent_of_their_mean_size": 0.0}}}, {"quantity": "the energy of the whole removal from the bulk crystal, in eV", "methods_and_checks": ["A model of a step in thermal atomic layer etching. Materials and reagents are varied systematically, so this pair needn't be a known or workable etch. Each value is the energy of its equation's right side less the left, so a large positive one is a very unfavourable step. What isn't in square brackets is a gas. Each gas is the one written molecule, though some would condense or form dimers, as those of Al and Ga do strongly. Plane-wave PAW DFT, with no zero-point terms. Learned potentials proposed the structures, r²SCAN+rVV10 converged them, and any other method is a single point on those. RPBE has no dispersion term, so can put a state that dispersion binds, as it does a large adsorbed molecule, far too high. This sort missed our check against the temperatures at which chlorosilanes and TiCl₄ begin to etch fluoride powders, which tests only an order. Over 17 cases, the energy of an atom's whole removal from one flat face in r²SCAN+rVV10 put 28 of 38 like pairs (74%) in the measured order, where the mark was 75% and chance gives 50%. Those cases rest on seven slabs, and no other ligand or sort of surface was tested. With two or more ligands on the atom, one search alone can miss a far lower form. "], "members": [{"member": "1", "note": "[Fe's share of the crystal] + HI → FeClI + HCl. Its own record lists a doubt.", "r²SCAN+rVV10": 2.06, "HSE06-D3(BJ)": 2.1, "rev-vdW-DF2": 1.79, "RPBE": 0.57}, {"member": "2", "note": "[Fe's share of the crystal] + 2 HI → FeI₂ + 2 HCl. Its own record lists a doubt.", "r²SCAN+rVV10": 1.96, "HSE06-D3(BJ)": 1.97, "rev-vdW-DF2": 1.69, "RPBE": 0.46}], "agreement": {"margin": 0.03, "all methods but RPBE": {"on_each_member's_sign": {"agree": 2, "disagree": 0}, "on_each_pair's_order": {"agree": 1, "disagree": 0}}, "all methods": {"on_each_member's_sign": {"agree": 2, "disagree": 0}, "on_each_pair's_order": {"agree": 1, "disagree": 0}}, "HSE06-D3(BJ) against r²SCAN+rVV10": {"on_each_member's_sign": {"agree": 2, "disagree": 0}, "on_each_pair's_order": {"agree": 1, "disagree": 0}, "mean_difference": 0.025, "mean_absolute_difference_as_percent_of_the_mean_size": 1.2, "mean_absolute_difference_in_changes_between_members_as_percent_of_their_mean_size": 30.0}, "rev-vdW-DF2 against r²SCAN+rVV10": {"on_each_member's_sign": {"agree": 2, "disagree": 0}, "on_each_pair's_order": {"agree": 1, "disagree": 0}, "mean_difference": -0.27, "mean_absolute_difference_as_percent_of_the_mean_size": 13.4, "mean_absolute_difference_in_changes_between_members_as_percent_of_their_mean_size": 0.0}, "RPBE against r²SCAN+rVV10": {"on_each_member's_sign": {"agree": 2, "disagree": 0}, "on_each_pair's_order": {"agree": 1, "disagree": 0}, "mean_difference": -1.5, "mean_absolute_difference_as_percent_of_the_mean_size": 74.4, "mean_absolute_difference_in_changes_between_members_as_percent_of_their_mean_size": 10.0}}}]}